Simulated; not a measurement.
{"formula": "La2Pd4Al5", "space_group": "Fmmm", "property": "orbital make-up of the electronic states", "method": {"name": "r²SCAN, with Löwdin's projections of the states", "program": "our DFT code", "known_error": "In our tests on 61 crystals, our DFT code and VASP agreed within 0.05 eV on a centre and 1 point on a share nine times in ten, but another choice of orbitals often changes a share by 10 to 60% of itself, and typically moves a centre by 0.1 eV, or by 0.3 for an early metal's d and 0.7 for a metal's p."}, "notes": ["Our DFT code projects the states on free atoms' orbitals, made orthogonal by Löwdin's method, and our own script averages over energy, so counts and shares are approximate.", "A shell's centre is the mean energy of the middle 80% of its filled states, over all its element's atoms, and its marks are the means around their 10% and 90% points. Its count includes its share of the bonds, so a formally empty shell has one too.", "Energies are from the Fermi level, and states are counted down to −12 eV, or −17 for La 5d and Al 3p. A shell may have gaps between its marks, so its centre is a mean and needn't be a level. Weight in a distant band can pull a mark far out, and the centre too.", "Densities of states are of both spins, and are converged to about 5%, except beside narrow peaks and in dips. Those at the Fermi level are averaged over about 0.1 eV, so beside a steep edge they take in its tail.", "The rest of the states lies in shells that aren't named, such as most elements' outer s, or in no orbital, as between the atoms. Most metals' empty p shells aren't projected on, so their neighbours' counts and shares take in part of that weight.", "The d shell of La is wide enough to take in part of the neighbours' states, so its weight in the filled states and at the Fermi level can be too high.", "The f shell of La is empty in the free atom, so its count is mixed in from other states, and its weight in the filled states and at the Fermi level depends much on the projection."], "values": {"filled_shells": {"La 5d": {"electrons_per_atom": 2.1, "centre_eV": -2.22, "lower_mark_eV": -5.7, "upper_mark_eV": -0.3}, "La 4f": {"electrons_per_atom": 0.1, "centre_eV": -2.04, "lower_mark_eV": -4.6, "upper_mark_eV": -0.2}, "Pd 4d": {"electrons_per_atom": 9.3, "centre_eV": -3.57, "lower_mark_eV": -4.8, "upper_mark_eV": -2.2}, "Al 3p": {"electrons_per_atom": 2.2, "centre_eV": -3.02, "lower_mark_eV": -6.9, "upper_mark_eV": -0.4}}, "states_at_the_fermi_level_per_eV_per_atom": 0.37, "mean_states_per_eV_per_atom_in_ranges_from_the_fermi_level": {"−1.5 to 0 eV": 0.49, "−0.3 to 0 eV": 0.43, "0 to 0.3 eV": 0.37, "0 to 1.5 eV": 0.4}, "shares_at_the_fermi_level_percent": {"Al 3p": 43, "La 5d": 28, "Pd 4d": 14, "La 4f": 3, "the rest": 12}, "states_at_the_fermi_level_per_eV_per_atom_of_its_element": {"La 5d": 0.56, "La 4f": 0.064, "Pd 4d": 0.14, "Al 3p": 0.35}}, "structure": {"cell": {"a": 5.526, "b": 9.638, "c": 16.089}, "sites": [["La", "8i", 0, 0, 0.3691], ["Pd", "16m", 0, 0.1588, 0.1311], ["Al", "4a", 0, 0, 0], ["Al", "8e", 0.25, 0.25, 0], ["Al", "8f", 0.25, 0.25, 0.25]], "relaxed_in": "r²SCAN", "starting_structure": "a calculated one from the Alexandria database"}, "ground_state": {"method": "r²SCAN", "program": "our DFT code", "energy_above_hull_meV_per_atom": 32, "magnetic_order": "none"}, "notes_on_the_results": {"notes": ["Within 1.5 eV of the Fermi level the density of states, per eV and atom and averaged over about 0.1 eV, is highest (0.61) at −0.45 eV. Within 1.5 eV of the Fermi level it is lowest (0.31) at −1.35 eV."]}, "run_times": {"this_property": ["Our DFT code, r²SCAN single point with density of states (11 atoms, 8×8×8 k-mesh, 14×14×14 k-mesh for the density of states): 44 s on 16 vCPUs (AMD EPYC)."]}}